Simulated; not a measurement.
{"film": "Rh", "face": "Rh(100)", "precursor": "Rh(CH2CHCHCH2)Cp", "co_reactants": ["N2H4"], "abbreviations": {"CpH": "cyclopentadiene, C5H6", "Cp": "cyclopentadienyl, C5H5"}, "about": "A calculated cycle of thermal atomic layer deposition (ALD), in growth on one face of the film itself, so it says nothing of nucleation on another material. Its values are calculated, and use a measurement only where they say so. The precursor and the process may never have been tried, and volatility wasn't calculated. * marks an adsorbed species, (g) a gas and (s) a solid. Formulas show which atoms are joined, and no multiple bonds.", "caveat": "In rev-vdW-DF2's tests of this slab with Cl, CO and an adatom, a finer k-mesh than the energies' moved an energy of adsorption by up to 0.01 eV (0.6%), a wider cell (where the site was the same) by 0.007 eV (0.4%), and more held layers by 0.02 eV (1.1%), where the percentages are of those energies' mean size.", "series": ["Thermal ALD on Rh(100) with N2H4, in which the metal's precursor changes", "Thermal ALD on Rh(100) from Rh(CH2CHCHCH2)Cp, in which the co-reactant changes", "Thermal ALD from Rh(CH2CHCHCH2)Cp and N2H4, in which the film or its face changes"], "conditions": "Rh(CH2CHCHCH2)Cp at 10 Pa for 2 s, then N2H4 at 100 Pa for 10 s, each followed by 5 s in vacuum.", "method": {"slab": "The slab was cut from the crystal at rev-vdW-DF2's lattice (a = 3.811 Å), and is 7.6 Å thick, with its lowest 60% of atoms held. In rev-vdW-DF2 its surface energy is 14% above that of the lowest face that was tried, (111).", "dft": "Plane-wave PAW DFT in our DFT code. Each adsorbed fragment and each step was calculated alone on a slab about 11 to 14 Å wide. Learned potentials proposed poses and paths, and rev-vdW-DF2 gave the structures and the adsorbates' harmonic vibrations. r²SCAN+rVV10, optB88-vdW and RPBE are single points on those. optB88-vdW is close kin to rev-vdW-DF2, so their agreement shows little. RPBE has no dispersion, and can leave a molecule unbound on those structures, which acts as a false barrier to its landing, so its kinetics means little for bulky precursors.", "network": "The steps were listed by rule: the loss of each ligand, the scissions of small fragments, chosen transfers of H and of ligands, and the ways to volatile products. A step outside that list may be faster. A metal complex or silane that any of our cycles doses is taken only in the pose in which it lands, even where a step makes it on the face. Some have a form that is lower by 0.2 to about 2 eV, so such a step can be far too slow. A larger ligand breaks down only by the one or two routes that a rough search with the learned potential PET-MAD found easiest, and takes H in one order. That choice matters: for one Ru precursor, adding other cycles' carbon fragments cut the growth 7 to 600 times, and the precursor's own deposition thousands of times.", "rates": "Harmonic transition-state theory, on the adsorbates' own modes less a saddle's lowest, with those under 50 cm⁻¹ raised to that, and ideal gases with their full entropy. There's no tunnelling, and equivalent paths count once. Diffusion and a molecule's landing in its adsorbed state are assumed to have no barrier. An atom joins or leaves a solid, with no barrier, as a bare adatom. On a flat face a lone one usually lies well above the solid, so the last ligand may leave more easily at a real step or island. A metal atom can also do so with one of the face's O, as at a kink, and in a further run with one halogen. Either can give etching, which may or may not be real. Where DFT's layers of a compound film's own elements, or of Al or Zn, gather into islands, atoms also pass straight between those and the solids, which can speed etching as well as growth, though a step's values are a lone adatom's. Other atoms first have to leave theirs.", "simulation": "Our own mean-field rate equations, with 15 sites a nm² and nothing fitted to measurements, ran from the clean face for up to 100 cycles. Residues can go on building up for thousands, so even a growth that isn't marked as still changing may later fall, or stop. By-products never return, one with a metal, Si or B but no C or H leaves no faster than its vapour pressure in that functional allows (where it isn't also a reactant, and the calculated solids and 100 Pa of O2 can make it up; RPBE's is often many powers of ten above the others', and can give false etching), and the face keeps its structure. In a cycle, residues stay on top and block the face, and a solid that their chemical potentials favour is only noted. The precursor was also run by itself, on the steps that all its cycles on this face share, and once more with its metal's carbides, nitrides, oxides and phosphides free to grow and one atomic layer of the film within reach. Any carbon of its own can also become graphite, with no barrier, in a third such run, and in no other. In those three its own O, and its N except on a nitride, are crowded as its other fragments are. No other solid has a surface of its own, so the model can miss the growth of an oxide that ends a real window. The cycles ended sooner only where they repeated exactly, or were very slow to integrate. Any others are marked as still changing if their deposit varied by over 5% plus 0.005 atoms a nm² in the last 30, unless they swing. A swing's mean can depend on the time steps. Bare foreign adatoms that are under 1e-20 a site name no solid, unless the face also holds islands of them, or bare carbon chains.", "crowding": "A fragment's binding weakens as in DFT's layers of it, or of one with the same two or more atoms other than H, and steeply beyond the densest, which a small cell can make too sharp for a large ligand. Any other, and NH3, is raised by the layer's spreading pressure times its van der Waals footprint, and if it's volatile by at most its binding. Any attraction in DFT's layers is left out, unless single atoms gather into islands. A gas with a calculated vapour pressure counts as volatile above 1e-4 Pa, a sharp switch that can itself start or stop the growth. Only this cycle's own layers lend their curves, so another cycle on this face may crowd the same fragment differently. A molecule that may lie on top of the layer takes almost no room, so one that evaporates slowly can pile up past a layer. A metal complex's saddle is raised as its reactants are, and any other by the mean of its two sides. There are no hydrogen bonds between unlike species, so NH3 and H2O are hindered too much. In 5678 of our rev-vdW-DF2 calculations of a fragment or a saddle in a layer of another, made after this rule was chosen, the mean rise was 0.52 eV, and 0.80 eV by this rule, whose mean error was 0.50 eV (77% of the rises' mean size). 40% of those layers were of O, CO, Cl or F, and 75% on pure metals. A full layer can jam, since a step's products need their whole size in it, which can give a false lack of growth. Growth can be very sensitive to those sizes: making one residue 7% smaller cut one cycle's a hundredfold, and giving fragments that differ only in H their own sizes, in place of one, moved some onsets by over 200 K, in several functionals alike. The model also assumes that H crowds only H, that bare metal atoms crowd only each other, that a co-reactant's own O, N, halogen, Si, B, Al or Zn species crowd only each other (but for O beside a halide or oxide precursor), and that all the rest crowd each other. In DFT's layers those groups do crowd each other. The assumption stands in for a real layer's defects and for reactions on top of it, so the groups' amounts can add up to more than a real face holds. One further run has a single group. Where a layer was calculated in two cells, and its lone fragment binds more strongly in the wider one than in the narrower, that gain is left out, as is any smaller repulsion."}, "checks_against_measurements": ["This model missed our pass mark against published processes (70% of each outcome right, and temperatures within 50 K, better than guessing their median and 75% in order). So did an earlier version, whose cases guided its changes. It ran at its own doses, on flat faces, and is fitted to no case, but wasn't built blind to any. Growth counted, self-limited or not, at any temperature that the paper tried, unless one foreign solid stayed favoured. The figures are rev-vdW-DF2's. Its new cases are too few for a pass. Of 6 processes that grew the metal, it grew it in 3, but all of those are just old cases with one more dose. In 6 that grew an oxide or a nitride, it grew no metal, but nothing else either. For 7 precursors, its temperatures of decomposition were a mean 219 K from the published ones (42% of the absolute temperature; +162 K with its sign), or 120 K (23%; +40 K) if their carbon can become graphite, against 85 K for guessing their median. Many of the published ones are only upper bounds, and one is disputed. On the old cases, which are no test of the changes, it grew the metal in 19 of the 24 that did (RPBE in 4, and rev-vdW-DF2 in 2 if every adsorbate crowds every other), and wrongly in 3 of the 11 that didn't. It was off by 78 K (16%; +58 K) in 18 lowest reported temperatures of growth, against 47 K for guessing, and by 267 K (50%; +255 K) in 8 of decomposition, or 126 K (24%; +37 K) with graphite, against 86 K. Temperatures outside 50 to 650 °C count as those ends, and without graphite 9 of the 15 precursors didn't decompose below 650 °C. Most of the processes that grew the metal burn the ligands of Ru, Rh or Ir, and none confirms the model's growth from a chloride, or of a silicide or an aluminide.", "The model also missed our pass mark on published processes for Co, Cu, Ni, Pt, W and four nitrides, with no silicide or aluminide among them. They were listed beforehand, but the model was then changed after runs on closely related cycles, and a few weren't calculated. In rev-vdW-DF2 it grew the metal in 13 of 15 that did (7 if every adsorbate crowds every other, and 4 in RPBE), though two of those were only a Cu precursor's own decomposition. The count stayed at 13 until more of nitrogen's steps were added, which made it 14, but that came after these results had been seen, so the gain is no test. It grew the metal in just 2 of 12 more that had been set aside as poorer tests. It grew a conducting nitride in 2 of 10 that did, and only from 450 °C. Of 28 that gave an oxide, another nitride or nothing, it wrongly grew the conductor in 11 (4 with that crowding), and nothing in 14. With O₂ or O₃ as the only co-reactant, all 12 processes of Co, Cu, Ni and W really gave oxides, but it gave the metal in 7. It was off by a mean 122 K (23% of the absolute temperature; +89 K with its sign) in 11 lowest reported temperatures of growth, most of all on the nitrides, against 79 K for guessing their median. In 11 temperatures of decomposition, many only bounds and none on Cu or Ni, it was off by 264 K (51%; +264 K), or 135 K (26%; +84 K) with graphite, against 66 K. Those figures count as 650 °C the 2 that didn't grow below that, and the 7 that didn't decompose (1 with graphite).", "Against the tabulated enthalpies of 26 whole reactions of 12 precursors (halides, carbonyls and RuO₄), for each molecule of precursor, the mean absolute error was 1.57 eV (47% of the mean size) in rev-vdW-DF2, 1.59 (47%) in r²SCAN+rVV10, 1.94 (57%) in optB88-vdW and 1.76 (52%) in RPBE. Every one was too far uphill in every method, so the methods' spread doesn't show this error. VASP repeated three of them in all but RPBE, and was a further 0.05 to 0.36 eV uphill (2% to 13% of the error). In rev-vdW-DF2, 93 differences between them of over 0.3 eV (5.1 on average) were 15% off, and 95% had the right sign. So rev-vdW-DF2 missed our pass mark (0.5 eV and 15%). For 3 that burn two precursors' ligands, the mean absolute error was 5.53 eV (8.9% of the mean size) in rev-vdW-DF2, 4.46 (7.1%) in r²SCAN+rVV10, 5.67 (9.1%) in optB88-vdW and 4.88 (7.8%) in RPBE. So rev-vdW-DF2 missed our pass mark (the same).", "Against 15 barriers of small molecules on Ru, Rh, Ir and NiAl, derived from measurements (three are those of functionals that match molecular beams, one of them RPBE), the mean absolute error was 0.41 eV (46% of the mean size) in rev-vdW-DF2, 0.50 (55%) in r²SCAN+rVV10, 0.35 (39%) in optB88-vdW and 0.16 (18%) in RPBE. On average rev-vdW-DF2 put the 7 from the gas 0.56 eV (77%) too low, the 5 splittings on the surface 0.29 eV (31%) too low and the 3 recombinations 0.28 eV (22%) too high. In rev-vdW-DF2, 29 differences between them of over 0.2 eV (0.87 on average) were 58% off, and 86% had the right sign. So rev-vdW-DF2 missed our pass mark (0.2 eV and 25%, with differences under 50% off and 85% right in sign). RPBE met it. Trends between faces are barely tested. No measured case had a halogen, a precursor or a large ligand, or was on Mo or a silicide.", "Against 9 binding energies of H, O and small molecules on Ru, Rh and Ir, derived from measurements, the mean absolute error was 0.33 eV (29% of the mean size) in rev-vdW-DF2, 0.49 (43%) in r²SCAN+rVV10, 0.33 (29%) in optB88-vdW and 0.29 (25%) in RPBE. In rev-vdW-DF2, all of them were too strong. RPBE's error is mostly that of NH₃ and two alkanes, which it binds too weakly or not at all. In rev-vdW-DF2, 7 differences between them of over 0.2 eV (0.61 on average) were 25% off, and 100% had the right sign. So rev-vdW-DF2 missed our pass mark (0.2 eV and 25%, with differences under 50% off and 85% right in sign). Trends between faces are barely tested. No measured case had a halogen, a precursor or a large ligand, or was on Mo or a compound."], "this_network": {"fragments": 81, "steps": {"with a saddle": 111, "with no saddle on their lowest proposed path": 1, "with an estimated top": 1}, "layers": 14}, "how_steps_are_given": "Each functional's list is the reaction energy and the barrier (electronic, in eV), and log10 of the rate constant per second at 200, 300 and 400 °C. All are for the bare face, and count from reactants that lie apart, so crowding changes them. A rate is the constant times each reactant's coverage, and a landing's is for one site at its dose's pressure. The bonds and the prefactor are rev-vdW-DF2's, and the prefactor goes with the electronic barrier at 300 °C. The lists of fastest steps rank only scissions, chosen transfers and desorption, and not additions or most other reverse steps, which may be faster.", "cycle": {"simulation": "rev-vdW-DF2's at 400 °C", "outcome": "self-limited growth, with solid C favoured", "its last cycle's balance for each Rh atom, to two figures, without traces but with side reactions, which an endless supply of gas can make huge": "Rh(CH2CHCHCH2)Cp(g) + 140000 N2H4(g) → Rh(s) + 0.53 CH2CHCHCH2(g) + 0.17 C2H2(g) + 0.096 NHNH(g) + 6.4 HCN(g) + 270000 H2(g) + 140000 N2(g) + 76 NH3(g)", "route": "One closed route along that cycle's net flows, for one unit of Rh. Others run beside it, so its net reaction needn't be the balance.", "net": {"reaction": "Rh(CH2CHCHCH2)Cp(g) + 9/2 N2H4(g) → Rh(s) + 9 HCN(g) + 10 H2(g)", "electronic energy, and free energy at 200, 300 and 400 °C with each gas at 1 bar, in eV": {"rev-vdW-DF2": [9.46, -2.31, -4.2, -6.12], "r²SCAN+rVV10": [10.93, -0.85, -2.74, -4.65], "optB88-vdW": [8.5, -3.28, -5.17, -7.08], "RPBE": [7.97, -3.81, -5.69, -7.61]}, "agreement": "The functionals agree on the sign at 300 °C, where they differ by up to 2.95 eV, or 66% of its mean size.", "by_other_methods": {"about": "Enthalpy at 298 K, partly from measurement. The gases and the solid's free atoms are in each method, in Gaussians, with rev-vdW-DF2's vibrations. The atoms condense by their elements' measured enthalpies of sublimation (CRC Handbook, 2000), and a compound forms from its elements in rev-vdW-DF2. It has no spin–orbit coupling, whose lowering of a heavy atom would put deposition further downhill. No rate or simulation uses it. Against the tabulated enthalpies of 12 reductions of gaseous halides and oxides by H₂, the mean absolute error was 0.46 eV (20% of the mean size) in ωB97M-V, 0.55 (23%) in ωB97M(2) and 0.35 (15%) in CCSD(T). So ωB97M-V missed our pass mark (0.5 eV and 15%). On the 26 reactions by which the slabs' methods were checked, the mean absolute error was 0.72 eV (21% of the mean size) in ωB97M-V, 0.85 (25%) in ωB97M(2) and 0.32 (9.4%) in CCSD(T). On the 3 that burn ligands, the mean absolute error was 1.68 eV (2.7% of the mean size) in ωB97M-V, 1.68 (2.7%) in ωB97M(2) and 0.32 (2.1%) in CCSD(T) (on the 1 that gave a value). No scored case had Rh or Ir.", "enthalpy_at_25_°C_eV": {"CCSD(T)": 5.11, "ωB97M-V": 6.07, "ωB97M(2)": 5.83}}}, "doses": [{"dose": "Rh(CH2CHCHCH2)Cp", "sum": "Rh(CH2CHCHCH2)Cp(g) → Rh(s) + CCHCHCHC* + 4 H2(g) + 4 C*", "steps": [{"step": "Rh(CH2CHCHCH2)Cp(g) → Rh(CH2CHCHCH2)(Cp)*", "rev-vdW-DF2": [-3.98, 0.0, 3.7, 3.7, 3.7], "r²SCAN+rVV10": [-4.63, 0.0, 3.7, 3.7, 3.7], "optB88-vdW": [-3.82, 0.0, 3.7, 3.7, 3.7], "RPBE": [-1.25, 0.0, 3.7, 3.7, 3.7]}, {"step": "Rh(CH2CHCHCH2)(Cp)* → Rh(cyclo[CCHCHCHCH])(CH2CHCHCH2)* + H*", "rev-vdW-DF2": [-0.65, 0.47, 8.6, 9.3, 9.9], "r²SCAN+rVV10": [-0.67, 0.42, 9.1, 9.8, 10.2], "optB88-vdW": [-0.7, 0.51, 8.1, 8.9, 9.5], "RPBE": [-0.8, 0.52, 8.1, 8.9, 9.5], "bonds_at_the_saddle": "C–H 1.54 Å", "log10_prefactor": 13.5}, {"step": "Rh(cyclo[CCHCHCHCH])(CH2CHCHCH2)* → Rh(CH2CHCHCH2)* + cyclo[CCHCHCHCH]*", "rev-vdW-DF2": [0.72, 0.82, 3.9, 5.4, 6.5], "r²SCAN+rVV10": [0.73, 0.81, 4.0, 5.5, 6.5], "optB88-vdW": [0.68, 0.83, 3.8, 5.3, 6.4], "RPBE": [0.62, 0.79, 4.2, 5.7, 6.7], "bonds_at_the_saddle": "Rh–C 2.96 Å", "log10_prefactor": 12.6}, {"step": "Rh(CH2CHCHCH2)* → Rh(CH2CHCHCH)* + H*", "rev-vdW-DF2": [-0.05, 0.46, 9.4, 10.1, 10.5], "r²SCAN+rVV10": [-0.14, 0.42, 9.9, 10.4, 10.8], "optB88-vdW": [0.05, 0.55, 8.5, 9.3, 9.8], "RPBE": [0.14, 0.6, 8.0, 8.8, 9.5], "bonds_at_the_saddle": "C–H 1.63 Å", "log10_prefactor": 14.1}, {"step": "cyclo[CCHCHCHCH]* → cyclo[CCCHCHCH]* + H*", "rev-vdW-DF2": [0.1, 0.6, 7.9, 8.9, 9.5], "r²SCAN+rVV10": [0.03, 0.58, 8.0, 9.0, 9.6], "optB88-vdW": [0.14, 0.66, 7.3, 8.3, 9.1], "RPBE": [0.1, 0.61, 7.8, 8.7, 9.4], "bonds_at_the_saddle": "C–H 1.64 Å", "log10_prefactor": 14.1}, {"step": "Rh(CH2CHCHCH)* → Rh* + CH2CHCHCH*", "rev-vdW-DF2": [-0.07, 0.3, 9.1, 9.7, 10.1], "r²SCAN+rVV10": [-0.06, 0.28, 9.3, 9.9, 10.2], "optB88-vdW": [-0.11, 0.3, 9.2, 9.7, 10.1], "RPBE": [-0.01, 0.44, 7.7, 8.5, 9.1], "bonds_at_the_saddle": "Rh–C 3.21 Å", "log10_prefactor": 12.4}, {"step": "cyclo[CCCHCHCH]* → CCHCHCHC*", "rev-vdW-DF2": [-0.73, 0.91, 4.8, 6.5, 7.7], "r²SCAN+rVV10": [-0.91, 0.99, 4.0, 5.8, 7.1], "optB88-vdW": [-0.63, 0.83, 5.7, 7.2, 8.3], "RPBE": [-0.59, 0.69, 7.2, 8.4, 9.3], "bonds_at_the_saddle": "C–C 2.07 Å", "log10_prefactor": 14.5}, {"step": "CH2CHCHCH* → CH2CHCCH* + H*", "rev-vdW-DF2": [-0.34, 0.28, 11.5, 11.7, 12.0], "r²SCAN+rVV10": [-0.44, 0.25, 11.8, 12.0, 12.2], "optB88-vdW": [-0.25, 0.38, 10.4, 10.9, 11.2], "RPBE": [-0.21, 0.38, 10.4, 10.8, 11.2], "bonds_at_the_saddle": "C–H 1.54 Å", "log10_prefactor": 14.2}, {"step": "CH2CHCCH* → CHCHCCH* + H*", "rev-vdW-DF2": [-0.12, 0.36, 10.2, 10.7, 11.1], "r²SCAN+rVV10": [-0.18, 0.34, 10.4, 10.9, 11.2], "optB88-vdW": [-0.07, 0.43, 9.5, 10.2, 10.6], "RPBE": [-0.03, 0.44, 9.4, 10.1, 10.5], "bonds_at_the_saddle": "C–H 1.62 Å", "log10_prefactor": 13.9}, {"step": "CHCHCCH* → CHCCHC* + H*", "rev-vdW-DF2": [0.1, 0.7, 6.9, 8.0, 8.8], "r²SCAN+rVV10": [0.03, 0.67, 7.2, 8.3, 9.1], "optB88-vdW": [0.21, 0.79, 6.0, 7.3, 8.2], "RPBE": [0.15, 0.74, 6.5, 7.7, 8.5], "bonds_at_the_saddle": "C–H 1.58 Å", "log10_prefactor": 14.2}, {"step": "CHCCHC* → 2 CHC*", "rev-vdW-DF2": [-0.22, 0.94, 4.0, 5.7, 6.9], "r²SCAN+rVV10": [-0.35, 0.91, 4.3, 5.9, 7.1], "optB88-vdW": [-0.22, 0.99, 3.4, 5.2, 6.5], "RPBE": [-0.23, 0.96, 3.8, 5.5, 6.7], "bonds_at_the_saddle": "C–C 1.91 Å", "log10_prefactor": 13.9}, {"step": "CHC* → C2* + H*", "times": "2", "rev-vdW-DF2": [0.84, 1.5, -1.5, 1.1, 2.9], "r²SCAN+rVV10": [0.73, 1.49, -1.4, 1.2, 3.0], "optB88-vdW": [0.82, 1.49, -1.4, 1.1, 3.0], "RPBE": [0.9, 1.55, -2.1, 0.6, 2.5], "bonds_at_the_saddle": "C–H 1.63 Å", "log10_prefactor": 14.3}, {"step": "C2* → 2 C*", "times": "2", "rev-vdW-DF2": [-1.88, 0.79, 4.3, 5.7, 6.7], "r²SCAN+rVV10": [-2.01, 0.79, 4.3, 5.7, 6.7], "optB88-vdW": [-1.68, 0.91, 3.0, 4.6, 5.8], "RPBE": [-1.75, 0.85, 3.7, 5.2, 6.3], "bonds_at_the_saddle": "C–C 1.80 Å", "log10_prefactor": 12.7}, {"step": "2 H* → H2*, with no saddle by assumption", "times": "4", "note": "Many starts of H2* fell apart as they relaxed on the learned potential PET-MAD, so the simulation lets it split and rejoin with no saddle, beside any path that has one. DFT didn't test that.", "reaction_energy_eV": {"rev-vdW-DF2": 0.99, "r²SCAN+rVV10": 1.2, "optB88-vdW": 0.89, "RPBE": 0.8}}, {"step": "H2* → H2(g)", "times": "4", "rev-vdW-DF2": [0.05, 0.05, 11.3, 11.2, 11.2], "r²SCAN+rVV10": [0.08, 0.08, 11.0, 11.0, 11.0], "optB88-vdW": [0.07, 0.07, 11.1, 11.1, 11.1], "RPBE": [-0.05, 0.0, 12.4, 12.1, 11.9], "log10_prefactor": 11.7}, {"step": "Rh* → Rh(s)", "reaction_energy_eV": {"rev-vdW-DF2": -0.83, "r²SCAN+rVV10": -0.84, "optB88-vdW": -0.76, "RPBE": -0.67}}]}, {"dose": "N2H4", "sum": "CCHCHCHC* + 9/2 N2H4(g) + 4 C* → 9 HCN(g) + 6 H2(g)", "steps": [{"step": "CCHCHCHC* → CHCHCHC* + C*", "rev-vdW-DF2": [-0.36, 1.26, 0.3, 2.6, 4.2], "r²SCAN+rVV10": [-0.42, 1.39, -1.1, 1.4, 3.2], "optB88-vdW": [-0.25, 1.26, 0.4, 2.6, 4.2], "RPBE": [-0.29, 1.15, 1.5, 3.5, 5.0], "bonds_at_the_saddle": "C–C 2.04 Å", "log10_prefactor": 13.7}, {"step": "CHCHCHC* → CCHCHC* + H*", "rev-vdW-DF2": [-0.41, 0.32, 11.2, 11.6, 12.0], "r²SCAN+rVV10": [-0.52, 0.28, 11.6, 12.0, 12.2], "optB88-vdW": [-0.32, 0.41, 10.3, 10.8, 11.3], "RPBE": [-0.34, 0.38, 10.6, 11.1, 11.5], "bonds_at_the_saddle": "C–H 1.48 Å", "log10_prefactor": 14.4}, {"step": "CCHCHC* → CHCHC* + C*", "rev-vdW-DF2": [0.09, 1.32, -0.6, 1.8, 3.5], "r²SCAN+rVV10": [-0.02, 1.3, -0.4, 1.9, 3.6], "optB88-vdW": [0.11, 1.35, -0.9, 1.6, 3.3], "RPBE": [0.13, 1.38, -1.2, 1.3, 3.0], "bonds_at_the_saddle": "C–C 1.78 Å", "log10_prefactor": 13.4}, {"step": "N2H4(g) → N2H4*", "times": "9/2", "rev-vdW-DF2": [-1.68, 0.0, 5.2, 5.1, 5.1], "r²SCAN+rVV10": [-1.89, 0.0, 5.2, 5.1, 5.1], "optB88-vdW": [-1.65, 0.0, 5.2, 5.1, 5.1], "RPBE": [-0.76, 0.0, 5.2, 5.1, 5.1]}, {"step": "CHCHC* → C2H2* + C*", "rev-vdW-DF2": [-1.18, 0.28, 10.6, 11.0, 11.3], "r²SCAN+rVV10": [-1.29, 0.26, 10.9, 11.2, 11.5], "optB88-vdW": [-1.09, 0.41, 9.1, 9.8, 10.3], "RPBE": [-1.07, 0.4, 9.3, 10.0, 10.4], "bonds_at_the_saddle": "C–C 1.74 Å", "log10_prefactor": 13.5}, {"step": "N2H4* → NH2NH* + H*", "times": "9/2", "rev-vdW-DF2": [-0.39, 0.78, 6.8, 7.9, 8.7], "r²SCAN+rVV10": [-0.5, 0.8, 6.6, 7.7, 8.5], "optB88-vdW": [-0.36, 0.82, 6.4, 7.5, 8.4], "RPBE": [-0.23, 0.87, 5.8, 7.1, 8.0], "bonds_at_the_saddle": "N–H 1.52 Å", "log10_prefactor": 14.7}, {"step": "NH2NH* → NHNH* + H*", "times": "9/2", "rev-vdW-DF2": [-0.76, 0.62, 8.0, 8.9, 9.5], "r²SCAN+rVV10": [-0.84, 0.62, 8.0, 8.9, 9.5], "optB88-vdW": [-0.71, 0.68, 7.4, 8.4, 9.1], "RPBE": [-0.63, 0.73, 6.8, 7.9, 8.7], "bonds_at_the_saddle": "N–H 1.39 Å", "log10_prefactor": 14.3}, {"step": "C2H2* → CHC* + H*", "rev-vdW-DF2": [0.09, 0.79, 6.3, 7.5, 8.4], "r²SCAN+rVV10": [-0.01, 0.75, 6.7, 7.9, 8.7], "optB88-vdW": [0.17, 0.86, 5.4, 6.9, 7.9], "RPBE": [0.16, 0.84, 5.7, 7.1, 8.1], "bonds_at_the_saddle": "C–H 1.54 Å", "log10_prefactor": 14.5}, {"step": "NHNH* → 2 NH*", "times": "9/2", "rev-vdW-DF2": [-1.05, 0.84, 5.3, 6.8, 7.8], "r²SCAN+rVV10": [-1.18, 0.91, 4.7, 6.2, 7.3], "optB88-vdW": [-1.01, 0.8, 5.8, 7.1, 8.1], "RPBE": [-0.93, 0.84, 5.4, 6.8, 7.8], "bonds_at_the_saddle": "N–N 2.06 Å", "log10_prefactor": 14.2}, {"step": "CHC* → C2* + H*", "values": "as above"}, {"step": "C2* → 2 C*", "values": "as above"}, {"step": "NH* → H* + N*", "times": "9", "rev-vdW-DF2": [0.2, 1.38, 0.4, 2.7, 4.3], "r²SCAN+rVV10": [0.18, 1.46, -0.4, 2.0, 3.8], "optB88-vdW": [0.23, 1.43, -0.1, 2.3, 4.0], "RPBE": [0.2, 1.39, 0.3, 2.6, 4.3], "bonds_at_the_saddle": "N–H 1.49 Å", "log10_prefactor": 14.9}, {"step": "C* + N* → CN*", "times": "9", "rev-vdW-DF2": [0.56, 2.21, -10.8, -6.7, -3.8], "r²SCAN+rVV10": [0.61, 2.33, -12.1, -7.8, -4.7], "optB88-vdW": [0.42, 2.18, -10.5, -6.5, -3.6], "RPBE": [0.42, 2.14, -10.1, -6.1, -3.3], "bonds_at_the_saddle": "C–N 1.87 Å", "log10_prefactor": 12.7}, {"step": "CN* + H* → HCN*", "times": "9", "rev-vdW-DF2": [0.09, 0.72, 5.1, 6.4, 7.4], "r²SCAN+rVV10": [0.23, 0.79, 4.3, 5.8, 6.9], "optB88-vdW": [0.06, 0.73, 4.9, 6.3, 7.3], "RPBE": [0.06, 0.72, 5.1, 6.4, 7.4], "bonds_at_the_saddle": "C–H 1.50 Å", "log10_prefactor": 12.7}, {"step": "HCN* → HCN(g)", "times": "9", "rev-vdW-DF2": [2.2, 2.2, -6.0, -2.0, 0.8], "r²SCAN+rVV10": [2.47, 2.47, -8.9, -4.4, -1.2], "optB88-vdW": [2.07, 2.07, -4.7, -0.9, 1.7], "RPBE": [1.39, 1.39, 2.6, 5.1, 6.8], "log10_prefactor": 17.3}, {"step": "2 H* → H2*, with no saddle by assumption", "times": "6", "values": "as above"}, {"step": "H2* → H2(g)", "times": "6", "values": "as above"}]}]}, "competing_reactions": {"fastest_steps_of_each_reactant_and_ligand": {"Rh(CH2CHCHCH2)(Cp)*": [{"step": "Rh(CH2CHCHCH2)(Cp)* → Rh(cyclo[CCHCHCHCH])(CH2CHCHCH2)* + H*", "values": "as above"}, {"step": "Rh(CH2CHCHCH2)(Cp)* → Rh(CH2CHCHCH)(Cp)* + H*", "rev-vdW-DF2": [-0.36, 0.69, 6.1, 7.3, 8.2], "r²SCAN+rVV10": [-0.4, 0.7, 6.1, 7.3, 8.2], "optB88-vdW": [-0.32, 0.72, 5.8, 7.1, 8.0], "RPBE": [-0.17, 0.61, 7.0, 8.0, 8.8], "bonds_at_the_saddle": "C–H 1.57 Å", "log10_prefactor": 13.4}, {"step": "Rh(CH2CHCHCH2)(Cp)* → Rh(Cp)* + CH2CHCHCH2*", "rev-vdW-DF2": [-0.45, 0.67, 5.8, 7.0, 7.9], "r²SCAN+rVV10": [-0.36, 0.67, 5.7, 7.0, 7.9], "optB88-vdW": [-0.63, 0.65, 6.0, 7.2, 8.1], "RPBE": [-1.22, 0.6, 6.6, 7.7, 8.5], "bonds_at_the_saddle": "Rh–C 3.08 Å", "log10_prefactor": 12.9}, {"step": "Rh(CH2CHCHCH2)(Cp)* → Rh(CH2CHCHCH2)Cp(g)", "rev-vdW-DF2": [3.98, 3.98, -25.3, -17.7, -12.4], "r²SCAN+rVV10": [4.63, 4.63, -32.2, -23.4, -17.3], "optB88-vdW": [3.82, 3.82, -23.6, -16.3, -11.2], "RPBE": [1.25, 1.25, 3.8, 6.3, 8.0], "log10_prefactor": 17.3}], "N2H4*": [{"step": "N2H4* → 2 NH2*", "rev-vdW-DF2": [-1.85, 0.42, 9.9, 10.6, 11.0], "r²SCAN+rVV10": [-2.01, 0.52, 8.8, 9.7, 10.3], "optB88-vdW": [-1.88, 0.37, 10.5, 11.0, 11.4], "RPBE": [-1.78, 0.36, 10.5, 11.0, 11.4], "bonds_at_the_saddle": "N–N 1.99 Å", "log10_prefactor": 14.2}, {"step": "N2H4* → NH2NH* + H*", "values": "as above"}, {"step": "N2H4* → N2H4(g)", "rev-vdW-DF2": [1.68, 1.68, 0.0, 3.0, 5.0], "r²SCAN+rVV10": [1.89, 1.89, -2.2, 1.1, 3.4], "optB88-vdW": [1.65, 1.65, 0.3, 3.2, 5.2], "RPBE": [0.76, 0.76, 9.9, 11.1, 11.9], "log10_prefactor": 17.7}], "CH2CHCHCH2*": [{"step": "CH2CHCHCH2* → CH2CHCHCH* + H*", "rev-vdW-DF2": [0.01, 0.51, 8.5, 9.3, 9.8], "r²SCAN+rVV10": [-0.07, 0.48, 8.9, 9.5, 10.0], "optB88-vdW": [0.09, 0.6, 7.5, 8.4, 9.1], "RPBE": [0.16, 0.65, 7.1, 8.0, 8.7], "bonds_at_the_saddle": "C–H 1.62 Å", "log10_prefactor": 13.7}, {"step": "CH2CHCHCH2* → CH2CHCHCH2(g)", "rev-vdW-DF2": [2.72, 2.72, -10.7, -5.7, -2.3], "r²SCAN+rVV10": [3.12, 3.12, -15.0, -9.3, -5.3], "optB88-vdW": [2.64, 2.64, -9.8, -5.0, -1.7], "RPBE": [1.38, 1.38, 3.5, 6.0, 7.7], "log10_prefactor": 18.2}], "(Cp)*": [{"step": "(Cp)* → CHCHCHCHCH*", "rev-vdW-DF2": [0.54, 1.02, 2.1, 3.9, 5.2], "r²SCAN+rVV10": [0.43, 1.01, 2.1, 3.9, 5.2], "optB88-vdW": [0.61, 1.06, 1.7, 3.6, 4.9], "RPBE": [0.67, 1.07, 1.6, 3.5, 4.8], "bonds_at_the_saddle": "C–C 2.03 Å", "log10_prefactor": 12.8}, {"step": "(Cp)* → cyclo[CCHCHCHCH]* + H*", "rev-vdW-DF2": [0.83, 1.32, 0.3, 2.5, 4.1], "r²SCAN+rVV10": [0.79, 1.3, 0.5, 2.7, 4.2], "optB88-vdW": [0.85, 1.41, -0.7, 1.7, 3.4], "RPBE": [0.87, 1.39, -0.4, 1.9, 3.6], "bonds_at_the_saddle": "C–H 1.68 Å", "log10_prefactor": 14.1}]}, "the_precursor_alone": {"about": "One dose and purge of the precursor on the clean face at 400 °C, in rev-vdW-DF2's simulation.", "gases_given_off_less_taken_up_per_nm2": {"H2(g)": 6.8, "Rh(CH2CHCHCH2)Cp(g)": -1.7, "CH2CHCHCH2(g)": 0.18, "C2H2(g)": 0.085}, "left_on_each_nm2": {"C*": 8.2, "CCHCHCHC*": 1.2}, "one_of_its_routes": "Rh(CH2CHCHCH2)Cp(g) → Rh(s) + CCHCHCHC* + 4 H2(g) + 4 C*", "steps": [{"step": "Rh(CH2CHCHCH2)Cp(g) → Rh(CH2CHCHCH2)(Cp)*", "values": "as above"}, {"step": "Rh(CH2CHCHCH2)(Cp)* → Rh(cyclo[CCHCHCHCH])(CH2CHCHCH2)* + H*", "values": "as above"}, {"step": "Rh(cyclo[CCHCHCHCH])(CH2CHCHCH2)* → Rh(CH2CHCHCH2)* + cyclo[CCHCHCHCH]*", "values": "as above"}, {"step": "Rh(CH2CHCHCH2)* → Rh(CH2CHCHCH)* + H*", "values": "as above"}, {"step": "cyclo[CCHCHCHCH]* → cyclo[CCCHCHCH]* + H*", "values": "as above"}, {"step": "Rh(CH2CHCHCH)* → Rh* + CH2CHCHCH*", "values": "as above"}, {"step": "cyclo[CCCHCHCH]* → CCHCHCHC*", "values": "as above"}, {"step": "CH2CHCHCH* → CH2CHCCH* + H*", "values": "as above"}, {"step": "CH2CHCCH* → CHCHCCH* + H*", "values": "as above"}, {"step": "CHCHCCH* → CHCCHC* + H*", "values": "as above"}, {"step": "CHCCHC* → CHCCH* + C*", "rev-vdW-DF2": [-0.34, 0.83, 4.8, 6.3, 7.3], "r²SCAN+rVV10": [-0.46, 0.79, 5.1, 6.6, 7.6], "optB88-vdW": [-0.3, 0.9, 4.0, 5.6, 6.8], "RPBE": [-0.29, 0.9, 4.0, 5.6, 6.8], "bonds_at_the_saddle": "C–C 1.89 Å", "log10_prefactor": 13.5}, {"step": "CHCCH* → CHC* + CH*", "rev-vdW-DF2": [-0.73, 0.86, 4.3, 5.8, 6.9], "r²SCAN+rVV10": [-0.85, 0.86, 4.3, 5.8, 6.9], "optB88-vdW": [-0.63, 0.95, 3.4, 5.1, 6.3], "RPBE": [-0.68, 0.93, 3.6, 5.2, 6.4], "bonds_at_the_saddle": "C–C 1.79 Å", "log10_prefactor": 13.4}, {"step": "CHC* → CH* + C*", "rev-vdW-DF2": [-0.84, 1.13, 1.2, 3.2, 4.6], "r²SCAN+rVV10": [-0.97, 1.11, 1.4, 3.4, 4.8], "optB88-vdW": [-0.72, 1.21, 0.3, 2.5, 4.0], "RPBE": [-0.74, 1.21, 0.4, 2.5, 4.1], "bonds_at_the_saddle": "C–C 1.92 Å", "log10_prefactor": 13.1}, {"step": "CH* → C* + H*", "times": "2", "rev-vdW-DF2": [-0.2, 0.64, 7.6, 8.6, 9.3], "r²SCAN+rVV10": [-0.31, 0.61, 8.0, 9.0, 9.6], "optB88-vdW": [-0.14, 0.74, 6.7, 7.8, 8.7], "RPBE": [-0.11, 0.73, 6.7, 7.9, 8.7], "bonds_at_the_saddle": "C–H 1.39 Å", "log10_prefactor": 14.3}, {"step": "2 H* → H2*, with no saddle by assumption", "times": "4", "values": "as above"}, {"step": "H2* → H2(g)", "times": "4", "values": "as above"}, {"step": "Rh* → Rh(s)", "values": "as above"}]}, "by_thermodynamics": {"about": "Each reactant's most favourable overall reaction by itself or with the film, whatever its rate, among the calculated solids and this network's gases, by rev-vdW-DF2's free energy at 300 °C.", "Rh(CH2CHCHCH2)Cp": {"reaction": "Rh(CH2CHCHCH2)Cp(g) → Rh(s) + 25/4 C(s) + 11/4 CH4(g)", "electronic energy, and free energy at 200, 300 and 400 °C with each gas at 1 bar, in eV": {"rev-vdW-DF2": [-4.74, -5.7, -5.88, -6.05], "r²SCAN+rVV10": [-4.87, -5.83, -6.01, -6.18], "optB88-vdW": [-4.88, -5.84, -6.02, -6.19], "RPBE": [-3.77, -4.73, -4.91, -5.08]}, "agreement": "The functionals agree on the sign at 300 °C, where they differ by up to 1.11 eV, or 19% of its mean size."}, "N2H4": {"reaction": "N2H4(g) → 2 H2(g) + N2(g)", "electronic energy, and free energy at 200, 300 and 400 °C with each gas at 1 bar, in eV": {"rev-vdW-DF2": [-0.21, -1.88, -2.13, -2.38], "r²SCAN+rVV10": [-0.06, -1.73, -1.98, -2.23], "optB88-vdW": [-0.34, -2.0, -2.25, -2.51], "RPBE": [-0.4, -2.07, -2.32, -2.57]}, "agreement": "The functionals agree on the sign at 300 °C, where they differ by up to 0.34 eV, or 16% of its mean size."}}, "decomposition_in_the_gas": {"method": "Single points in Gaussian bases in our DFT code, on PBE0-D3(BJ) structures, for the single steps that a search with the learned potential OrbMol-v2 found likeliest. Saddles have transition-state theory's rates, and bonds that break without one a ceiling, from rejoining at every collision. The rates are for 10 Pa of the vapour in 100 Pa of N2, and are forward ones alone, so less is lost where the products rejoin. Surfaces, chains and routes of several steps aren't counted, and can be far faster. Against 5 measured rates of silanes' and aluminium alkyls' eliminations at high pressure, the rates were off by a mean factor of 18.1 in ωB97M-V, 19.8 in PBE0-D3(BJ) and 86.0 in r²SCAN-D4. As free-energy barriers, in ωB97M-V, 8 differences between them of over 0.2 eV (0.68 on average) were 29% off, and 100% had the right sign. So ωB97M-V missed our pass mark (tenfold, with differences under 50% off and 85% right in sign). No transition metal's rate was checked, nor the slowing at low pressure. These rates aren't in the simulation.", "Rh(CH2CHCHCH2)Cp": {"fastest_at_400_°C": "Rh(CH2CHCHCH2)Cp → RhCp + CH2CHCHCH2", "doubts": ["Some of these results are doubtful; see the notes after them."], "log10 of a ceiling on the calculated channels' forward rate per second at 200, 300 and 400 °C": {"ωB97M-V": [-13.3, -7.4, -3.3], "PBE0-D3(BJ)": [-15.5, -9.2, -4.9], "r²SCAN-D4": [-17.8, -11.2, -6.5], "ωB97M(2)": [-20.0, -13.0, -8.1], "CCSD(T)": [-18.4, -11.7, -6.9]}, "notes_on_the_results": {"doubts": ["The fastest channel, Rh(CH2CHCHCH2)Cp → RhCp + CH2CHCHCH2, needs a change of spin, so its real rate may be lower by many powers of ten.", "ωB97M-V's energy of Rh(CH2CHCHCH2)Cp → RhCp + CH2CHCHCH2 is 47 kJ/mol below CCSD(T)'s 361 (both electronic), so the main value is unsure."]}}, "N2H4": {"fastest_at_400_°C": "N2H4 → 2 NH2", "doubts": ["The total lacks N2H4 → NHNH + H2, which has no rate but may be faster."], "log10 of a ceiling on the calculated channels' forward rate per second at 200, 300 and 400 °C": {"ωB97M-V": [-16.7, -11.6, -8.0], "PBE0-D3(BJ)": [-16.1, -11.1, -7.6], "r²SCAN-D4": [-13.5, -9.0, -5.9], "ωB97M(2)": [-16.8, -11.7, -8.1], "CCSD(T)": [-15.6, -10.7, -7.3]}}}}, "simulated_growth": {"about": "Simulated every 25 °C. Growth is the metal's atoms a nm² in the last cycle, and counts from 0.15. It's unlimited, as in chemical vapour deposition, if it's over 30 or if a dose of the precursor by itself still deposits over a quarter as much after 200 to 1,900 s of it, on the shared steps, which lack any traps or routes that this cycle's add. That deposit may then still be changing, by tenfold or more. What one reactant deposits otherwise is named at about that share, and etching is a net loss of the metal. Such rates assume an endless supply of gas. Self-limited growth needn't be saturated, since the cycle may clear the residues that stop a reactant by itself. A window is where growth is self-limited, the metal's share of the deposit is within 9 at.% of the film's, the precursor doesn't go on depositing with its residues, and no foreign solid is named. One is named only if it's favoured at the end of every dose (in unlimited growth, of the precursor's), among the elements and the incomplete set of compounds, nearly all binary, that were calculated. The face also has to hold over one atom a nm² of each of its foreign elements, even if only in whole ligands, so a solid may be favoured within a window too. Of several, the one that gains most for each of its atoms is named, though another may be more stable. Where the cycles swing, and no solid passes that test in all of them, one that passes it in over half of them is named. All four functionals put every checked deposition from a halide, a carbonyl or RuO4 too far uphill, by about half of its enthalpy's mean size, so a lack of growth, or etching, may be false even where they agree.", "doubt": "As the precursor lands, a ligand already lets go of much of its hold on the metal, so its binding includes that, and its first barriers aren't those of the whole molecule. Whether a search finds such a form is partly chance, and can make similar precursors' binding differ by over 2 eV. The precursor's carbon has no sink in the model's main runs, so any that stays shuts the face, and limits the growth by assumption. A lack of deposition by the precursor alone, or a window's upper end, is therefore no sign that it's stable. In the other limit, if its carbon can also become graphite with no barrier, which may be too easy, the precursor alone first goes on depositing at 275 °C in rev-vdW-DF2. Only bare C atoms and chains become graphite, so any other fragments can jam the face, and delay that by over 100 K. Near or below the simulated amounts of C*, DFT's layers rebuild the face or react, so their saturation is unsure, and a real face may go on reacting.", "rev-vdW-DF2": {"outcomes": {"50 to 350 °C": "no growth of Rh, with solid C favoured", "375 to 400 °C": "self-limited growth, with solid C favoured", "425 to 650 °C": "self-limited growth"}, "°C": [100, 150, 200, 250, 300, 350, 400], "Rh in a cycle": [0.12, 0, 0.0083, 0.036, 0.051, 0.11, 0.65], "Rh from the precursor alone, with no sink for its carbon": [0, 0, 0, 0, 0, 0, 0], "Rh from the precursor alone, if its residues can form solids, and its carbon graphite, with no barrier": [0, 0.022, 0.022, 0, 4.9, 4.5, 9.4], "still_changing_in_the_last_cycle": "50 °C", "earlier_cycles_that_did_grow_where_the_last_doesn't,_if_ten_or_more": {"50 °C": 19, "150 °C": 24, "175 °C": 11}, "C left in broken ligands by its first dose": [13, 17, 17, 16, 14, 14, 14], "at_350_°C_where_the_cycles_give_no_growth": {"left_on_each_nm2": {"C*": 11, "N*": 6.3, "CCHCHCHC*": 0.059}, "most_limiting_step": "C* + N* → CN*, in the dose and purge of N2H4. Its barrier on the bare face is 2.21 eV. Made ten times faster both ways, it raises the growth a few cycles later from 0.11 to 0.67, the most of 53 tried that pile up no residue. Over the last 20 of 200 more cycles the mean growth is 0.67 with that haste, and 0.11 without."}}, "r²SCAN+rVV10": {"outcomes": {"50 to 75 °C": "no growth of Rh, with solid C favoured", "100 °C": "self-limited growth, with solid C favoured", "125 to 325 °C": "no growth of Rh, with solid C favoured", "350 to 425 °C": "self-limited growth, with solid C favoured", "450 to 650 °C": "self-limited growth"}, "°C": [100, 150, 200, 250, 300, 350, 400], "Rh in a cycle": [0.21, 0.1, 0.012, 0.012, 0.048, 0.26, 0.48], "Rh from the precursor alone, with no sink for its carbon": [0, 0, 0, 0, 0, 0, 0], "Rh from the precursor alone, if its residues can form solids, and its carbon graphite, with no barrier": [0, 0, 0, 0, 0, 3.8, 5.1], "still_changing_in_the_last_cycle": "50 and 175 to 200 °C", "earlier_cycles_that_did_grow_where_the_last_doesn't,_if_ten_or_more": {"325 °C": 23}, "C left in broken ligands by its first dose": [14, 17, 16, 16, 15, 14, 14], "at_75_°C_where_the_cycles_give_no_growth": {"left_on_each_nm2": {"H*": 14, "NHNH*": 6.3, "CHCHCCHCH*": 3.2, "NH*": 1.7}, "most_limiting_step": "CpH* → CpH(g), in the dose and purge of Rh(CH2CHCHCH2)Cp. Its barrier on the bare face is 3.05 eV. Made ten times faster both ways, it raises the growth a few cycles later from 0.049 to 0.14, the most of 14 tried that pile up no residue. Over the last 20 of 200 more cycles the mean growth is 0.14 with that haste, and 0.049 without."}}, "optB88-vdW": {"outcomes": {"50 to 125 °C": "no growth of Rh, with solid C favoured", "150 °C": "self-limited growth, with solid C favoured", "175 to 325 °C": "no growth of Rh, with solid C favoured", "350 to 400 °C": "self-limited growth, with solid C favoured", "425 to 650 °C": "self-limited growth"}, "°C": [100, 150, 200, 250, 300, 350, 400], "Rh in a cycle": [0.051, 0.17, 0.081, 0.073, 0.063, 0.15, 0.86], "Rh from the precursor alone, with no sink for its carbon": [0, 0, 0, 0, 0, 0, 0], "Rh from the precursor alone, if its residues can form solids, and its carbon graphite, with no barrier": [0, 0, 0.72, 3.0, 4.2, 4.9, 14], "still_changing_in_the_last_cycle": "50 and 150 to 175 °C", "earlier_cycles_that_did_grow_where_the_last_doesn't,_if_ten_or_more": {"175 °C": 56, "200 °C": 25, "225 °C": 10}, "C left in broken ligands by its first dose": [7.3, 17, 17, 16, 16, 15, 14], "at_125_°C_where_the_cycles_give_no_growth": {"left_on_each_nm2": {"NH*": 5.3, "CHCHCCHCH*": 2.5, "N*": 1.5, "CHC*": 0.55}, "most_limiting_step": "(Cp)* + H* → CpH*, in the dose and purge of Rh(CH2CHCHCH2)Cp. Its barrier on the bare face is 0.95 eV. Made ten times faster both ways, it raises the growth a few cycles later from 0.081 to 0.23, the most of 24 tried that pile up no residue. Over the last 20 of 200 more cycles the mean growth is 0.21 with that haste, and 0.1 without."}}, "RPBE": {"outcomes": {"50 to 425 °C": "no growth of Rh, with solid C favoured", "450 °C": "self-limited growth, with solid C favoured", "475 to 650 °C": "self-limited growth"}, "°C": [100, 150, 200, 250, 300, 350, 400], "Rh in a cycle": [0, 0, 0, 0, 0, 0, 0.019], "Rh from the precursor alone, with no sink for its carbon": [0.013, 0, 0, 0, 0, 0, 0], "Rh from the precursor alone, if its residues can form solids, and its carbon graphite, with no barrier": [0.007, 0.0064, 0.4, 1.1, 0.86, 0.62, 0.47], "C left in broken ligands by its first dose": [9.1, 12, 11, 9.7, 7.9, 6.9, 6.8], "at_400_°C_where_the_cycles_give_no_growth": {"left_on_each_nm2": {"C*": 6.8, "N*": 1.0}, "most_limiting_step": "C* + N* → CN*, in the dose and purge of N2H4. Its barrier on the bare face is 2.14 eV. Made ten times faster both ways, it raises the growth a few cycles later from 0.019 to 0.18, the most of 57 tried that pile up no residue. Over the last 20 of 200 more cycles the mean growth is 0.18 with that haste, and 0.019 without."}}, "rev-vdW-DF2, if every adsorbate crowds every other": {"50 °C": "no growth of Rh", "75 to 450 °C": "no growth of Rh, with solid C favoured", "475 to 500 °C": "self-limited growth, with solid C favoured", "525 to 650 °C": "self-limited growth"}}, "one_simulated_cycle": {"about": "Cycle 8 of rev-vdW-DF2's simulation at 400 °C, on each nm². Only the largest amounts are given.", "doses": [{"dose": "Rh(CH2CHCHCH2)Cp", "gases_given_off_less_taken_up": {"H2(g)": 1.9, "Rh(CH2CHCHCH2)Cp(g)": -0.65, "N2(g)": 0.45, "CH2CHCHCH2(g)": 0.34, "C2H2(g)": 0.023}, "left_after_its_purge": {"C*": 11, "N*": 2.7, "CCHCHCHC*": 0.41}}, {"dose": "N2H4", "gases_given_off_less_taken_up": {"H2(g)": 180000, "N2H4(g)": -88000, "N2(g)": 88000, "NH3(g)": 49, "HCN(g)": 4.2, "C2H2(g)": 0.085, "NHNH(g)": 0.062}, "left_after_its_purge": {"C*": 8.4, "N*": 3.6}}]}, "simulated_window_up_to_400_°C": {"rev-vdW-DF2": "none", "r²SCAN+rVV10": "none", "optB88-vdW": "none", "RPBE": "none", "agreement": "No functional has one.", "rev-vdW-DF2, if every adsorbate crowds every other": "none", "self-limited growth, without the window's other conditions": {"rev-vdW-DF2": "375 to 400 °C", "r²SCAN+rVV10": "100 and 350 to 400 °C", "optB88-vdW": "150 and 350 to 400 °C", "RPBE": "none"}}}